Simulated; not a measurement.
{"material": "amorphous SiO₂/largely crystalline HfO₂ with an oxide layer of 75% Li and 25% Ta", "family": "dipole layers between amorphous silica and largely crystalline hafnia", "design": {"dopant": "Ta", "codopant": "Li", "share": 75}, "added_cations_1e14_per_cm2": {"Li": 5.44, "Ta": 1.81}, "method": "Learned potentials made this structure. NEP89 quenched the two films, and PET-MAD relaxed them, and then, with every mass set to 25 u, melted the middle of the stack at 5000 K, held it at 3200 K for 4.5 ps, cooled it to 1400 K in 9 ps and then to 100 K, and relaxed it. r²SCAN at 500 eV (PAW, Γ point, dipole correction) then relaxed it for up to 12 steps, towards 0.12 eV/Å. Atoms tagged 0 stayed where the potentials put them, and those tagged 2 moved as one body. The undoped stacks' and crystalline oxides' values were calculated beforehand in the DFT code, with the same PAW files. A threshold shift is the vacuum step of a blank, which is the same stack with a layer of HfO₂, less this stack's.", "check_against_measurements": "This method missed its check: for six elements, differences between mean shifts were 0.32 V off, where 0.25 was allowed and predicting no change gives 0.44. That supports a large change's direction, and not its size. The other quantities are unchecked. No measured shift was compared for Li.", "limits": "There is no silicon channel, gate metal or fixed charge, and the layer was put at the interface by hand. The potentials have no explicit long-range electrostatics. PET-MAD's energies favour large dipoles more than r²SCAN's do, so it probably exaggerates differences between layers. The slab's free faces can set its gap. The melt's height is fixed by an assumed volume for each oxide, which the added thickness mostly repeats.", "note": "This is one small glass. Its step scatters from glass to glass by 0.6 to 1.2 V, depending on the layer, so only the mean of many is a prediction. A state's shares are as the DFT code divides it among the atoms, and another division would give other shares.", "zero_of_the_shifts": "The blank only adds HfO₂ to HfO₂, which should shift nothing, yet its vacuum step lies 0.26 ± 0.05 V from that of the stack with no layer, for an unknown cause. So the zero of these shifts is unsure by about that much, and those from the blank were mostly more negative than the measured ones.", "threshold_shift_of_all_cells_V": {"mean": -0.899, "standard_error": 0.077, "cells": 127, "mean_from_the_stack_with_no_layer": -0.644}, "r2SCAN": {"vacuum_step_hafnia_less_silica_eV": -1.629, "slab_gap_eV": 4.168, "highest_filled_state_shares": {"Si": 0.04, "O": 0.92, "Hf": 0.0, "Ta": 0.0, "Li": 0.03}, "lowest_empty_state_shares": {"Si": 0.01, "O": 0.39, "Hf": 0.34, "Ta": 0.27, "Li": 0.0}, "threshold_shift_V": 0.156, "largest_force_left_eV_per_angstrom": 0.116, "dopants": {"Li": {"effective_coordination_number": 2.92, "oxygen_bond_angstrom": 1.978, "share_of_its_oxygens_on_Si": 0.44, "share_of_its_oxygens_on_Hf": 0.56}, "Ta": {"effective_coordination_number": 4.89, "oxygen_bond_angstrom": 1.929, "share_of_its_oxygens_on_Si": 0.36, "share_of_its_oxygens_on_Hf": 0.64}}, "Si_O_Si_bridges": 40, "oxygens_on_one_Si": 16, "O_O_bonds": 0}, "structure_from_the_learned_potentials": {"cell_angstrom": [10.5, 10.5, 28.0], "elements": "Si Si O O O O O Si O O Si O O O Si O O O Si O O Si Si O O O O Si O O O O Si O Si O Si O Si O O O O O Si O Si Si Si O O Si Si O O O O O O Si O O O O O Si O Si Si O Si O O O O Hf O Hf Hf Hf O O O O O O Hf Hf Hf O O O Hf Hf Hf O O O O O Hf O O O O Hf Hf O O Hf O Hf O O O Hf Hf O O O Hf Hf O O Hf O Hf Hf O Hf O Hf O O O O O O O O O O O O Ta O Li Li O Li O Li O Ta O Li O O O Li", "tags": "0001110101000000110010010001101100011110110111111000000001011011000101102221221221121121121221121121222211112222121212121211112221221111111122221111111111111111", "positions_angstrom": [[7.484, 8.54, 6.277], [7.099, 0.85, 6.265], [1.597, 6.34, 5.934], [5.578, 8.086, 16.344], [7.71, 5.015, 12.196], [8.169, 0.769, 12.012], [4.735, 9.194, 8.943], [0.777, 9.93, 10.265], [6.748, 2.186, 5.399], [9.843, 2.688, 11.513], [2.865, 2.581, 6.402], [6.34, 3.605, 7.509], [8.898, 7.745, 6.323], [1.711, 3.65, 5.965], [1.023, 4.974, 6.576], [5.766, 0.5, 7.165], [3.574, 2.55, 12.89], [2.614, 8.188, 16.571], [5.43, 6.338, 6.04], [4.28, 2.982, 5.762], [5.561, 0.887, 12.03], [6.027, 9.98, 8.415], [9.657, 0.68, 8.095], [7.015, 2.717, 10.789], [5.428, 6.012, 7.655], [2.886, 7.628, 7.891], [1.308, 4.886, 8.178], [3.996, 1.297, 11.949], [1.173, 6.165, 10.676], [9.919, 5.189, 6.384], [6.71, 0.256, 9.706], [3.197, 4.981, 13.572], [6.574, 5.019, 8.292], [10.076, 2.051, 8.89], [5.82, 3.424, 5.968], [1.567, 3.279, 10.189], [6.848, 1.127, 11.082], [3.126, 0.093, 12.57], [4.363, 3.9, 13.324], [6.456, 7.503, 5.61], [1.535, 0.866, 10.041], [9.841, 4.599, 9.747], [7.07, 8.876, 7.825], [0.607, 4.239, 13.474], [6.676, 4.255, 11.241], [6.385, 5.009, 9.859], [1.281, 7.986, 15.673], [5.485, 7.727, 14.701], [9.059, 1.997, 12.754], [3.097, 2.569, 8.001], [2.08, 8.963, 5.805], [1.762, 10.338, 6.636], [2.645, 7.499, 6.286], [8.332, 1.097, 7.285], [2.472, 10.2, 8.079], [7.482, 9.965, 5.465], [10.321, 6.966, 8.335], [2.132, 8.868, 10.073], [4.007, 6.961, 5.597], [0.478, 5.757, 9.31], [1.208, 9.358, 14.771], [2.395, 1.121, 5.881], [9.943, 10.038, 9.25], [3.836, 1.794, 10.394], [0.201, 0.15, 6.965], [9.241, 6.435, 7.214], [7.943, 5.784, 7.905], [10.402, 3.109, 10.064], [3.154, 8.936, 8.813], [0.262, 9.368, 11.645], [2.505, 2.09, 9.517], [5.884, 4.93, 5.312], [5.597, 4.184, 20.671], [5.6, 7.684, 20.664], [8.125, 0.691, 20.865], [2.816, 7.702, 18.479], [8.122, 7.689, 20.862], [4.341, 0.684, 22.248], [5.473, 0.377, 18.608], [9.59, 4.187, 22.26], [2.871, 7.681, 20.855], [1.865, 9.465, 19.048], [0.424, 4.834, 16.448], [0.35, 0.697, 20.667], [1.478, 2.576, 18.938], [9.09, 1.757, 16.103], [4.342, 4.182, 22.254], [9.213, 6.22, 16.429], [7.38, 9.249, 15.989], [5.631, 2.436, 22.628], [8.872, 5.941, 14.479], [0.346, 4.184, 20.677], [9.591, 7.687, 22.249], [7.286, 4.741, 14.268], [0.399, 4.372, 18.484], [3.191, 2.43, 22.683], [5.333, 3.565, 14.604], [10.278, 0.189, 17.69], [0.382, 9.439, 22.611], [10.16, 1.165, 13.664], [1.759, 9.435, 21.144], [0.349, 7.683, 20.666], [2.875, 0.687, 20.858], [3.192, 9.432, 22.669], [1.676, 5.96, 18.992], [8.618, 1.257, 17.982], [4.359, 2.611, 16.233], [5.277, 4.298, 12.066], [8.441, 5.942, 22.682], [9.594, 0.688, 22.252], [5.602, 0.694, 20.669], [1.755, 2.434, 21.157], [0.07, 7.702, 16.673], [5.63, 9.435, 22.616], [6.856, 0.46, 17.01], [7.007, 5.937, 21.154], [1.759, 0.765, 18.146], [8.122, 4.188, 20.874], [6.937, 2.143, 19.013], [3.192, 5.937, 22.68], [5.984, 7.638, 18.374], [7.009, 9.439, 21.152], [4.463, 9.126, 18.6], [2.734, 3.607, 15.856], [7.313, 4.155, 18.225], [9.329, 5.623, 18.427], [4.34, 7.682, 22.244], [1.754, 5.932, 21.156], [8.444, 9.438, 22.68], [3.184, 10.043, 14.452], [0.381, 5.939, 22.628], [7.007, 2.438, 21.159], [4.085, 8.327, 14.166], [4.34, 6.487, 18.409], [6.965, 9.435, 19.059], [3.818, 1.32, 17.902], [6.828, 5.902, 19.066], [5.439, 3.685, 17.542], [9.202, 3.086, 18.399], [4.383, 0.825, 15.269], [8.443, 2.437, 22.688], [5.63, 5.936, 22.62], [0.383, 2.434, 22.631], [2.871, 4.183, 20.871], [1.636, 4.828, 14.808], [6.687, 8.752, 14.233], [9.578, 5.251, 12.699], [4.475, 4.67, 19.013], [8.169, 2.947, 13.67], [9.363, 9.745, 12.707], [5.871, 6.212, 14.383], [1.844, 4.7, 11.76], [1.662, 0.944, 16.112], [10.352, 0.548, 15.463], [9.152, 9.616, 15.204], [1.382, 7.792, 11.49], [1.434, 6.722, 14.67], [7.709, 4.674, 16.366], [7.909, 7.686, 17.149], [9.567, 7.422, 19.201]]}, "structure_after_r2SCAN": {"cell_angstrom": [10.5, 10.5, 28.0], "elements": "Si Si O O O O O Si O O Si O O O Si O O O Si O O Si Si O O O O Si O O O O Si O Si O Si O Si O O O O O Si O Si Si Si O O Si Si O O O O O O Si O O O O O Si O Si Si O Si O O O O Hf O Hf Hf Hf O O O O O O Hf Hf Hf O O O Hf Hf Hf O O O O O Hf O O O O Hf Hf O O Hf O Hf O O O Hf Hf O O O Hf Hf O O Hf O Hf Hf O Hf O Hf O O O O O O O O O O O O Ta O Li Li O Li O Li O Ta O Li O O O Li", "tags": "0001110101000000110010010001101100011110110111111000000001011011000101102221221221121121121221121121222211112222121212121211112221221111111122221111111111111111", "positions_angstrom": [[7.484, 8.54, 6.277], [7.099, 0.85, 6.265], [1.597, 6.34, 5.934], [5.687, 7.925, 16.053], [7.837, 4.889, 12.074], [8.229, 0.681, 11.958], [4.735, 9.194, 8.943], [0.769, 9.914, 10.261], [6.748, 2.186, 5.399], [9.865, 2.645, 11.46], [2.865, 2.581, 6.402], [6.34, 3.605, 7.509], [8.898, 7.745, 6.323], [1.711, 3.65, 5.965], [1.023, 4.974, 6.576], [5.766, 0.5, 7.165], [3.623, 2.463, 12.848], [2.737, 8.098, 16.317], [5.43, 6.338, 6.04], [4.28, 2.982, 5.762], [5.625, 0.866, 12.0], [6.027, 9.98, 8.415], [9.657, 0.68, 8.095], [7.108, 2.636, 10.667], [5.428, 6.012, 7.655], [2.886, 7.628, 7.891], [1.308, 4.886, 8.178], [4.047, 1.215, 11.902], [1.189, 6.173, 10.664], [9.919, 5.189, 6.384], [6.748, 0.2, 9.691], [3.315, 4.913, 13.432], [6.574, 5.019, 8.292], [10.076, 2.051, 8.89], [5.82, 3.424, 5.968], [1.608, 3.262, 10.172], [6.909, 1.071, 11.047], [3.18, -0.004, 12.489], [4.456, 3.803, 13.226], [6.456, 7.503, 5.61], [1.522, 0.854, 10.053], [9.872, 4.596, 9.759], [7.07, 8.876, 7.825], [0.722, 4.108, 13.265], [6.768, 4.153, 11.149], [6.4, 4.994, 9.849], [1.379, 7.814, 15.472], [5.543, 7.576, 14.409], [9.143, 1.893, 12.68], [3.097, 2.569, 8.001], [2.08, 8.963, 5.805], [1.762, 10.338, 6.636], [2.645, 7.499, 6.286], [8.332, 1.097, 7.285], [2.472, 10.2, 8.079], [7.482, 9.965, 5.465], [10.321, 6.966, 8.335], [2.129, 8.861, 10.067], [4.007, 6.961, 5.597], [0.486, 5.764, 9.304], [1.25, 9.146, 14.54], [2.395, 1.121, 5.881], [9.936, 10.034, 9.245], [3.862, 1.707, 10.35], [0.201, 0.15, 6.965], [9.241, 6.435, 7.214], [7.943, 5.784, 7.905], [10.445, 3.102, 10.044], [3.154, 8.936, 8.813], [0.244, 9.324, 11.623], [2.52, 2.048, 9.507], [5.884, 4.93, 5.312], [5.681, 3.944, 20.399], [5.683, 7.444, 20.393], [8.209, 0.451, 20.593], [2.92, 7.48, 18.209], [8.206, 7.449, 20.59], [4.425, 0.444, 21.976], [5.6, 0.147, 18.335], [9.674, 3.947, 21.988], [2.955, 7.441, 20.584], [1.974, 9.239, 18.789], [0.508, 4.624, 16.222], [0.434, 0.457, 20.395], [1.582, 2.331, 18.663], [9.169, 1.489, 15.882], [4.426, 3.942, 21.982], [9.341, 6.042, 16.228], [7.487, 9.052, 15.655], [5.714, 2.196, 22.356], [8.972, 5.842, 14.292], [0.43, 3.944, 20.405], [9.675, 7.447, 21.977], [7.387, 4.618, 14.107], [0.508, 4.137, 18.231], [3.275, 2.19, 22.411], [5.443, 3.445, 14.48], [10.439, -0.033, 17.398], [0.466, 9.199, 22.339], [10.31, 1.098, 13.525], [1.843, 9.195, 20.872], [0.432, 7.443, 20.395], [2.959, 0.447, 20.586], [3.276, 9.192, 22.397], [1.8, 5.723, 18.724], [8.751, 1.005, 17.744], [4.474, 2.422, 16.02], [5.383, 4.145, 11.978], [8.525, 5.702, 22.41], [9.678, 0.448, 21.98], [5.685, 0.454, 20.397], [1.839, 2.194, 20.885], [0.217, 7.515, 16.531], [5.714, 9.195, 22.344], [6.992, 0.199, 16.763], [7.091, 5.697, 20.882], [1.925, 0.531, 17.887], [8.206, 3.948, 20.602], [7.065, 1.89, 18.753], [3.276, 5.697, 22.408], [6.095, 7.42, 18.069], [7.093, 9.199, 20.88], [4.577, 8.895, 18.338], [2.836, 3.406, 15.668], [7.458, 3.927, 18.001], [9.441, 5.397, 18.216], [4.423, 7.442, 21.972], [1.838, 5.692, 20.884], [8.527, 9.198, 22.408], [3.263, 9.897, 14.353], [0.465, 5.699, 22.356], [7.09, 2.198, 20.887], [4.136, 8.183, 13.918], [4.445, 6.275, 18.05], [7.073, 9.196, 18.81], [3.938, 1.101, 17.687], [6.913, 5.68, 18.79], [5.584, 3.446, 17.327], [9.33, 2.843, 18.14], [4.564, 0.623, 15.094], [8.527, 2.197, 22.416], [5.714, 5.696, 22.348], [0.466, 2.194, 22.359], [2.955, 3.943, 20.599], [1.741, 4.648, 14.615], [6.751, 8.58, 13.91], [9.699, 5.183, 12.492], [4.629, 4.485, 18.693], [8.229, 2.806, 13.606], [9.241, 9.527, 12.613], [5.936, 6.056, 14.133], [1.98, 4.697, 11.62], [1.854, 0.666, 15.838], [10.485, 0.306, 15.234], [9.239, 9.426, 14.841], [1.423, 7.796, 11.517], [1.517, 6.538, 14.497], [7.827, 4.514, 16.165], [8.016, 7.513, 16.868], [9.646, 7.219, 18.941]]}, "run_times": ["melt and quench of 2 cells with the learned potential PET-MAD, 64 runs (160 atoms): 2,686 to 5,239 s each on 4 vCPUs (AMD EPYC, Intel Xeon).", "r²SCAN relaxation, 127 runs (160 atoms): 99 to 911 s each on 16 vCPUs (AMD EPYC, Intel Xeon).", "HSE06 single point, 3 runs (160 atoms): 622 to 738 s each on 16 vCPUs (Intel Xeon)."]}